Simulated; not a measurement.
{"formula": "Mg3PtO2(BO3)2", "space_group": "C2/m", "property": "elastic stiffness", "method": {"name": "r²SCAN, from the stresses under strains of about 1% with the atoms relaxed, at 0 K", "program": "dft", "known_error": "In our tests of r²SCAN on semiconductors and insulators without moments, the bulk modulus was typically 6% from the measured one (167 crystals), and the shear modulus 4%, mostly too high (57)."}, "notes": ["The constants are the independent ones, in Voigt's notation, with x along a and y in the plane of a and b.", "The first three moduli are a polycrystal's, as Hill's means of Reuss's and Voigt's bounds, and they give the sound speeds and the Debye temperature. The hydrostatic bulk modulus is a single crystal's, in the limit of zero pressure. The minimum conductivity is Cahill's estimate of what vibrations alone would carry in the same solid fully disordered, at high temperature, and isn't the crystal's.", "An elastically stable crystal can still have unstable vibrations.", "The values leave out spin–orbit coupling.", "The remaining notes are on the crystal's structure and ground state.", "In our tests on compounds of Rh, Ir, Pd, Pt or Au with oxygen or a halogen, the gap in r²SCAN was typically 30 to 50% narrower than HSE06's, which may itself be too wide."], "values": {"bulk_modulus_GPa": 154, "shear_modulus_GPa": 77.0, "young_modulus_GPa": 198, "poisson_ratio": 0.29, "elastically_stable": true, "elastic_constants_GPa": {"C11": 284, "C12": 71.1, "C13": 100, "C22": 270, "C23": 79.7, "C33": 338, "C44": 53.4, "C55": 103, "C66": 46.9, "C15": -9.8, "C25": -12.3, "C35": 15.4, "C46": -9.6}, "density_g_per_cm3": 5.07, "hydrostatic_bulk_modulus_GPa": 152, "bulk_modulus_bounds_GPa": [152, 155], "shear_modulus_bounds_GPa": [70.7, 83.3], "universal_anisotropy_index": 0.91, "bulk_over_shear_modulus": 1.99, "young_moduli_along_x_y_z_GPa": [244, 241, 287], "linear_compressibilities_along_x_y_z_per_TPa": [2.3, 2.62, 1.65], "longitudinal_sound_speed_km_per_s": 7.11, "transverse_sound_speed_km_per_s": 3.9, "mean_sound_speed_km_per_s": 4.34, "debye_temperature_K": 605, "minimum_lattice_thermal_conductivity_W_per_m_K": 1.8}, "structure": {"cell": {"a": 16.818, "b": 3.118, "c": 5.214, "beta": 90.37}, "sites": [["Mg", "2a", 0, 0, 0], ["Mg", "4i", 0.185, 0, 0.3338], ["Pt", "2d", 0, 0.5, 0.5], ["B", "4i", 0.3503, 0, 0.1572], ["O", "4i", 0.0589, 0, 0.342], ["O", "4i", 0.3088, 0, 0.38], ["O", "4i", 0.3223, 0, 0.9164], ["O", "4i", 0.4363, 0, 0.1704]], "relaxed_in": "r²SCAN", "starting_structure": "a calculated one from the Open Quantum Materials Database"}, "ground_state": {"method": "r²SCAN", "program": "dft", "energy_above_hull_meV_per_atom": 0, "magnetic_order": "none"}, "run_times": {"this_property": ["r²SCAN relaxation in a fixed cell for the elastic constants, 9 runs (14 atoms, 144 k-points): from 9 s (2 steps) to 17 s (5 steps) on 16 vCPUs (AMD EPYC), summing to 1.9 min."]}}